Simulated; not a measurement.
{"formula": "Mg3Bi2", "space_group": "P-3m1", "property": "point defect", "of": {"defect": "Li on Mg's site", "site": ["Mg", "1a", 0, 0, 0]}, "method": {"name": "HSE06 supercell at one k-point, with the atoms held where r²SCAN+rVV10 left them after a search in PBEsol, and corrected for its size", "program": "VASP 6.6.1, with our DFT code for the band gap and the permittivities, and pydefect 0.10.1 for the correction"}, "notes": ["Only the nearest neighbours are listed, so longer bonds may be left out.", "A shallow level's depth isn't the hybrid's own, since the model takes its mass and permittivity from the study in r²SCAN.", "The remaining notes are on the crystal's structure and ground state.", "Without spin–orbit coupling, the gap in r²SCAN+rVV10 of a compound of Pb, Bi or Po can be far wider than the real one, as it is in PbTe and Bi₂Te₃.", "With spin–orbit coupling a gap in r²SCAN+rVV10 is usually too narrow, so it needn't be nearer the real one than the gap without."], "caution": "Some of these results are doubtful; see the notes after them.", "values": {"host_band_gap_eV": 0.24, "stable_charges": [0, -1], "transition_levels": [{"charges": "0/-1", "above_valence_band_eV": 0.0, "below_conduction_band_eV": 0.24, "kind": "shallow acceptor"}]}, "structure": {"cell": {"a": 4.647, "c": 7.373}, "sites": [["Mg", "1a", 0, 0, 0], ["Mg", "2d", "1/3", "2/3", 0.3711], ["Bi", "2d", "1/3", "2/3", 0.7773]], "relaxed_in": "r²SCAN+rVV10", "starting_structure": "a calculated one from the Materials Project"}, "ground_state": {"method": "r²SCAN+rVV10", "program": "our DFT code", "energy_above_hull_meV_per_atom": 0, "magnetic_order": "none"}, "notes_on_the_results": {"notes": ["Charges from +1 to −1 were calculated, in a supercell of 50 atoms whose images lie 10.9 Å apart. There, at one mean-value k-point, away from Γ, VASP relaxed nine defect structures with PBEsol, and then, with r²SCAN+rVV10, the best at each charge that the defect held. A relaxation stops, often at its first step in the second functional, once it is predicted to gain under 4 meV more in the first or 8 meV in the second, and that gain is counted. One that runs out of steps may have up to 50 meV left. The size correction (after Kumagai and Oba) uses a static permittivity of 27 to 31 by axis, from our DFT code's perturbation theory with r²SCAN. That functional gives this crystal a direct gap of only 0.47 eV, so the permittivity is a rough one, from a coarse k-mesh that avoids the points of high symmetry. Of two sites it is on the one that is lowest at a charge of −1, by 0.16 eV in PBEsol. Its other charges were started only there, and on another site its levels may differ.", "VASP then ran HSE06 on two of the defect's structures and on the perfect cell, with the atoms held. Those are the states that were stable in r²SCAN or might become so, and the hybrid hasn't tested any other charge. The valence-band top is the perfect cell's highest level, moved by r²SCAN's step from its k-point to the true top, and the gap of 0.2 eV is HSE06's by our DFT code. Spin–orbit coupling is left out, and may narrow that gap by up to about 1 eV.", "As the Fermi level rises through the gap, the defect's charge goes from 0 to −1. (0/−1) is shallow: no deeper state of its hole was found, and a hydrogen-like model with a calculated band mass of 0.2 free-electron masses binds it by under 0.01 eV. No positive state was found to be stable in the gap.", "Counting from the valence-band top, the study from r²SCAN+rVV10's energies, in the same gap, has (0/−1) shallow, under 0.01 eV from the valence-band top by a hydrogen-like model.", "At a charge of −1, it has 6 Bi at 3.15 to 3.19 Å and 6 Mg at 3.78 to 3.82 Å, where Mg had 6 Bi at 3.15 Å and 6 Mg at 3.83 Å.", "In HSE06 some of the charge is in a band at a charge of 0, so that state is left out.", "These further numbers aren't settled. A state at a charge of 0 isn't counted, since some of the charge is in a band. If it is counted, then by HSE06's own states, at 0 and −1, (0/−1) lies 0.06 eV inside the valence band. The energy of so spread a hole depends on the cell. At its one k-point, the perfect crystal's highest filled level lies 0.24 eV below the valence-band top, and the hole gains up to 0.09 eV by exchange with itself.", "The remaining notes are on the crystal's structure and ground state.", "Spin–orbit coupling takes the ground state's density of states at the Fermi level from 0.00 to 0.03 per eV per atom."], "on_the_method": {"known_error": "Only two deep acceptors' levels were checked, which were 0.06 and 0.13 eV deeper than measured."}}, "run_times": {"this_property": ["Our DFT code, r²SCAN single point, 2 runs (5 atoms): 4 s (75 k-points) and 11 s (320 k-points) on 4 vCPUs (Intel Xeon).", "Our DFT code, r²SCAN single point with band energies, 4 runs (5 atoms, 240 k-points): from 4 s (bands at 4 k-points) to 10 s (bands at 118 k-points) on 4 vCPUs, summing to 24 s.", "Our DFT code, HSE06 single point with band energies, 4 runs (5 atoms, 144 k-points): from 16 s (bands at 2 k-points) to 49 s (bands at 4 k-points) on 16 vCPUs, summing to 2.3 min.", "Our DFT code, r²SCAN single point with band energies (5 atoms, 196 k-points, bands at 4 k-points): 6 s on 4 vCPUs (Intel Xeon).", "Our DFT code, r²SCAN DFPT permittivity and Born charges with their ground state (5 atoms, 75 k-points): 2.3 min on 4 vCPUs (Intel Xeon).", "Our DFT code, r²SCAN DFPT Γ-point phonons with their ground state (5 atoms, 75 k-points): 4.1 min on 4 vCPUs (Intel Xeon).", "pydefect, finite-size charge corrections, 9 runs: 2 to 3 s each on 4 vCPUs, summing to 19 s.", "Its runs, timed or not, include those on the perfect crystal, and the semilocal search for the defect's structures."]}}